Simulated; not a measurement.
{"series": "XPS shifts: oxygen vacancies in amorphous In–Ga oxide (In:Ga = 3:1)", "what_changes": "the site", "about": "These values are gathered from the members' own records, and the series may have further members that aren't given here. A pair of members is compared in the methods that have both. The methods disagree on it if two put it in opposite orders, each by more than any stated margin, and it's otherwise too close to tell if one is within that margin. Signs are counted likewise. A percentage is null where the mean size is within the margin. Agreement between methods doesn't show that they're right.", "quantities": [{"quantity": "the change from the perfect film in the mean initial-state shift of the O within 4 Å of the defect at charge 0, in eV", "methods_and_checks": ["Plane-wave PAW DFT in VASP 6.6.1, with the potentials In_d, Ga_d_GW, Zn, O and H, at 450 eV, in a periodic amorphous cell of about 72 metal atoms, made self-consistent at the one k-point (¼, ¼, ¼). Each run begins with a rough one in PBEsol, which in a charged cell gives a BRMIX warning, as it starts from neutral atoms. Every run is a single point at a structure that r²SCAN relaxed in our DFT code, in a cell that a learned potential had quenched. A defect's structure is a minimum from a search about one site. It needn't be the lowest there, nor its charge the stable one. The cell has one defect for about 100 O, and a uniform background cancels any charge. Its O are matched to the perfect film's by the least movement, which also names any vacant site, and a distance from the defect is from the nearest of that site and its H. r²SCAN and LAK are meta-GGAs, and HSE06 is a screened hybrid. A shift is a core electron's binding energy, as XPS sees it, less its element's mean in the perfect cell. An initial-state shift has no hole, and is that of the depth of r²SCAN's 1s level, for the metals too. A shift with the hole comes from the cost in total energy of taking an electron from one atom's O 1s, In 3d, Ga 2p or Zn 2p shell and out of the cell, while the valence electrons relax, without spin, and the atoms and the other core electrons are held. That cost less the 1s level's depth is set against its mean over eight O, or two atoms of that metal, drawn at random from the perfect cell, and the difference is added to the initial-state shift. A defect's cell is aligned with the perfect one on the levels of the half of the atoms that lie furthest from the defect. The atoms described are any hydroxyl's O, the nearest metal to any H on metal and, where electrons are trapped, the nearby metal or pair of metals whose spheres gain most s electrons in r²SCAN. Beside an H, those must also match the metals that hold the electrons in our DFT code. If that leaves no O or no metal, the most changed one is added, which is that within 4 Å whose 1s level the defect moves most, up or down. In, Ga and Zn count as bonded to O within 2.65, 2.35 and 2.5 Å, and to H within 2.45, 2.2 and 2.25, and H to O within 1.3. An initial-state shift can have the wrong sign beside a defect: in our first 450 or so defects, r²SCAN's hole added 0.4 to 1.0 eV at a hydroxyl, and took 0.3 to 1.0 eV from a metal with trapped electrons, 0.2 ± 0.1 from a hydride's metal and 0.1 ± 0.2 from an O beside a vacancy. Beside a charged defect that was alone, with no free carriers, the shifts would be roughly 0.2 eV higher for each positive charge and lower for each negative one, which can be 100% of them, and that isn't added. The few drawn atoms leave the zero of the shifts with a hole unsure by about 0.04 eV, or 8% of a shift of 0.5 eV. In five defects' cells, a cutoff of 600 eV or four k-points moved r²SCAN's shifts by at most 0.01 eV, or 2% of their mean size. Between gases, such shifts were within about 5% of those of PySCF with all electrons, though each metal had only two or three gases. No larger cell was tried, and no second code has repeated a film. Against hydroxyls' measured O 1s shifts in eight crystalline hydroxides and oxyhydroxides, r²SCAN's were 14% (0.16 eV) off on average, mostly too small, which passes our bar of 25%. LAK's and HSE06's were 12% off. In amorphous InGaZnO₄, ZnGa₂O₄ and ZnAl₂O₄, seven separations of O 1s from a metal's line, less the same in that metal's own oxide, were 92% (0.23 eV) off in r²SCAN, which misses that bar, though the sources themselves scatter by 0.1 to 0.3 eV. The shifts of metal–metal bonds in GaSe and InSe had the right sign and were 33% too small, but are too few for a test. No shift at a vacancy or a hydride was checked."], "members": [{"member": "cell 1, site 102", "note": "Its form is shallow in r²SCAN, and may ionise in a larger cell.", "r²SCAN": -0.01}, {"member": "cell 1, site 148", "r²SCAN": 0.0}, {"member": "cell 1, site 87", "r²SCAN": -0.05}, {"member": "cell 1, site 98", "r²SCAN": 0.06}, {"member": "cell 2, site 136", "r²SCAN": 0.05}, {"member": "cell 2, site 144", "note": "Its form is shallow in r²SCAN, and may ionise in a larger cell. Its form leaves a lasting rearrangement of the film.", "r²SCAN": -0.21}, {"member": "cell 2, site 74", "r²SCAN": -0.03}, {"member": "cell 2, site 76", "r²SCAN": 0.01}, {"member": "cell 3, site 103", "note": "Its form is shallow in r²SCAN, and may ionise in a larger cell.", "r²SCAN": -0.02}, {"member": "cell 3, site 130", "r²SCAN": 0.06}, {"member": "cell 3, site 142", "r²SCAN": -0.03}, {"member": "cell 3, site 144", "r²SCAN": -0.08}, {"member": "cell 4, site 122", "r²SCAN": -0.09}, {"member": "cell 4, site 170", "note": "Its form is shallow in r²SCAN, and may ionise in a larger cell. Its form relaxes to another structure in HSE06.", "r²SCAN": 0.11}, {"member": "cell 5, site 174", "r²SCAN": -0.05}, {"member": "cell 5, site 76", "note": "Its form is shallow in r²SCAN, and may ionise in a larger cell.", "r²SCAN": 0.06}, {"member": "cell 5, site 78", "note": "Its form is shallow in r²SCAN, and may ionise in a larger cell.", "r²SCAN": 0.04}, {"member": "cell 5, site 89", "r²SCAN": 0.14}, {"member": "cell 6, site 129", "note": "Its form is shallow in r²SCAN, and may ionise in a larger cell.", "r²SCAN": 0.1}, {"member": "cell 6, site 151", "note": "Its form is shallow in r²SCAN, and may ionise in a larger cell.", "r²SCAN": 0.08}, {"member": "cell 6, site 169", "r²SCAN": 0.04}, {"member": "cell 7, site 149", "note": "Its form is shallow in r²SCAN, and may ionise in a larger cell. Its form relaxes to another structure in HSE06.", "r²SCAN": 0.19}, {"member": "cell 7, site 156", "note": "Its form is shallow in r²SCAN, and may ionise in a larger cell.", "r²SCAN": 0.07}, {"member": "cell 7, site 162", "note": "Its form is shallow in r²SCAN, and may ionise in a larger cell. Its form leaves a lasting rearrangement of the film.", "r²SCAN": 0.02}, {"member": "cell 7, site 99", "r²SCAN": 0.04}, {"member": "cell 8, site 112", "r²SCAN": 0.02}, {"member": "cell 8, site 134", "r²SCAN": 0.04}, {"member": "cell 8, site 176", "note": "Its form is shallow in r²SCAN, and may ionise in a larger cell.", "r²SCAN": 0.0}]}, {"quantity": "the change from the perfect film in the number of the cell's O with an initial-state shift of over +0.8 eV at charge 0", "methods_and_checks": ["Plane-wave PAW DFT in VASP 6.6.1, with the potentials In_d, Ga_d_GW, Zn, O and H, at 450 eV, in a periodic amorphous cell of about 72 metal atoms, made self-consistent at the one k-point (¼, ¼, ¼). Each run begins with a rough one in PBEsol, which in a charged cell gives a BRMIX warning, as it starts from neutral atoms. Every run is a single point at a structure that r²SCAN relaxed in our DFT code, in a cell that a learned potential had quenched. A defect's structure is a minimum from a search about one site. It needn't be the lowest there, nor its charge the stable one. The cell has one defect for about 100 O, and a uniform background cancels any charge. Its O are matched to the perfect film's by the least movement, which also names any vacant site, and a distance from the defect is from the nearest of that site and its H. r²SCAN and LAK are meta-GGAs, and HSE06 is a screened hybrid. A shift is a core electron's binding energy, as XPS sees it, less its element's mean in the perfect cell. An initial-state shift has no hole, and is that of the depth of r²SCAN's 1s level, for the metals too. A shift with the hole comes from the cost in total energy of taking an electron from one atom's O 1s, In 3d, Ga 2p or Zn 2p shell and out of the cell, while the valence electrons relax, without spin, and the atoms and the other core electrons are held. That cost less the 1s level's depth is set against its mean over eight O, or two atoms of that metal, drawn at random from the perfect cell, and the difference is added to the initial-state shift. A defect's cell is aligned with the perfect one on the levels of the half of the atoms that lie furthest from the defect. The atoms described are any hydroxyl's O, the nearest metal to any H on metal and, where electrons are trapped, the nearby metal or pair of metals whose spheres gain most s electrons in r²SCAN. Beside an H, those must also match the metals that hold the electrons in our DFT code. If that leaves no O or no metal, the most changed one is added, which is that within 4 Å whose 1s level the defect moves most, up or down. In, Ga and Zn count as bonded to O within 2.65, 2.35 and 2.5 Å, and to H within 2.45, 2.2 and 2.25, and H to O within 1.3. An initial-state shift can have the wrong sign beside a defect: in our first 450 or so defects, r²SCAN's hole added 0.4 to 1.0 eV at a hydroxyl, and took 0.3 to 1.0 eV from a metal with trapped electrons, 0.2 ± 0.1 from a hydride's metal and 0.1 ± 0.2 from an O beside a vacancy. Beside a charged defect that was alone, with no free carriers, the shifts would be roughly 0.2 eV higher for each positive charge and lower for each negative one, which can be 100% of them, and that isn't added. The few drawn atoms leave the zero of the shifts with a hole unsure by about 0.04 eV, or 8% of a shift of 0.5 eV. In five defects' cells, a cutoff of 600 eV or four k-points moved r²SCAN's shifts by at most 0.01 eV, or 2% of their mean size. Between gases, such shifts were within about 5% of those of PySCF with all electrons, though each metal had only two or three gases. No larger cell was tried, and no second code has repeated a film. Against hydroxyls' measured O 1s shifts in eight crystalline hydroxides and oxyhydroxides, r²SCAN's were 14% (0.16 eV) off on average, mostly too small, which passes our bar of 25%. LAK's and HSE06's were 12% off. In amorphous InGaZnO₄, ZnGa₂O₄ and ZnAl₂O₄, seven separations of O 1s from a metal's line, less the same in that metal's own oxide, were 92% (0.23 eV) off in r²SCAN, which misses that bar, though the sources themselves scatter by 0.1 to 0.3 eV. The shifts of metal–metal bonds in GaSe and InSe had the right sign and were 33% too small, but are too few for a test. No shift at a vacancy or a hydride was checked."], "members": [{"member": "cell 1, site 102", "note": "Its form is shallow in r²SCAN, and may ionise in a larger cell.", "r²SCAN": 0.0}, {"member": "cell 1, site 148", "r²SCAN": 1.0}, {"member": "cell 1, site 87", "r²SCAN": 0.0}, {"member": "cell 1, site 98", "r²SCAN": 0.0}, {"member": "cell 2, site 136", "r²SCAN": 0.0}, {"member": "cell 2, site 144", "note": "Its form is shallow in r²SCAN, and may ionise in a larger cell. Its form leaves a lasting rearrangement of the film.", "r²SCAN": 0.0}, {"member": "cell 2, site 74", "r²SCAN": 0.0}, {"member": "cell 2, site 76", "r²SCAN": 0.0}, {"member": "cell 3, site 103", "note": "Its form is shallow in r²SCAN, and may ionise in a larger cell.", "r²SCAN": 1.0}, {"member": "cell 3, site 130", "r²SCAN": 0.0}, {"member": "cell 3, site 142", "r²SCAN": 1.0}, {"member": "cell 3, site 144", "r²SCAN": 0.0}, {"member": "cell 4, site 122", "r²SCAN": 0.0}, {"member": "cell 4, site 170", "note": "Its form is shallow in r²SCAN, and may ionise in a larger cell. Its form relaxes to another structure in HSE06.", "r²SCAN": 0.0}, {"member": "cell 5, site 174", "r²SCAN": 0.0}, {"member": "cell 5, site 76", "note": "Its form is shallow in r²SCAN, and may ionise in a larger cell.", "r²SCAN": 0.0}, {"member": "cell 5, site 78", "note": "Its form is shallow in r²SCAN, and may ionise in a larger cell.", "r²SCAN": 0.0}, {"member": "cell 5, site 89", "r²SCAN": 0.0}, {"member": "cell 6, site 129", "note": "Its form is shallow in r²SCAN, and may ionise in a larger cell.", "r²SCAN": -2.0}, {"member": "cell 6, site 151", "note": "Its form is shallow in r²SCAN, and may ionise in a larger cell.", "r²SCAN": 0.0}, {"member": "cell 6, site 169", "r²SCAN": -2.0}, {"member": "cell 7, site 149", "note": "Its form is shallow in r²SCAN, and may ionise in a larger cell. Its form relaxes to another structure in HSE06.", "r²SCAN": 0.0}, {"member": "cell 7, site 156", "note": "Its form is shallow in r²SCAN, and may ionise in a larger cell.", "r²SCAN": -1.0}, {"member": "cell 7, site 162", "note": "Its form is shallow in r²SCAN, and may ionise in a larger cell. Its form leaves a lasting rearrangement of the film.", "r²SCAN": -1.0}, {"member": "cell 7, site 99", "r²SCAN": 0.0}, {"member": "cell 8, site 112", "r²SCAN": 0.0}, {"member": "cell 8, site 134", "r²SCAN": 0.0}, {"member": "cell 8, site 176", "note": "Its form is shallow in r²SCAN, and may ionise in a larger cell.", "r²SCAN": 0.0}]}, {"quantity": "the change from the perfect film in the mean initial-state shift of the O within 4 Å of the defect at charge +2, in eV", "methods_and_checks": ["Plane-wave PAW DFT in VASP 6.6.1, with the potentials In_d, Ga_d_GW, Zn, O and H, at 450 eV, in a periodic amorphous cell of about 72 metal atoms, made self-consistent at the one k-point (¼, ¼, ¼). Each run begins with a rough one in PBEsol, which in a charged cell gives a BRMIX warning, as it starts from neutral atoms. Every run is a single point at a structure that r²SCAN relaxed in our DFT code, in a cell that a learned potential had quenched. A defect's structure is a minimum from a search about one site. It needn't be the lowest there, nor its charge the stable one. The cell has one defect for about 100 O, and a uniform background cancels any charge. Its O are matched to the perfect film's by the least movement, which also names any vacant site, and a distance from the defect is from the nearest of that site and its H. r²SCAN and LAK are meta-GGAs, and HSE06 is a screened hybrid. A shift is a core electron's binding energy, as XPS sees it, less its element's mean in the perfect cell. An initial-state shift has no hole, and is that of the depth of r²SCAN's 1s level, for the metals too. A shift with the hole comes from the cost in total energy of taking an electron from one atom's O 1s, In 3d, Ga 2p or Zn 2p shell and out of the cell, while the valence electrons relax, without spin, and the atoms and the other core electrons are held. That cost less the 1s level's depth is set against its mean over eight O, or two atoms of that metal, drawn at random from the perfect cell, and the difference is added to the initial-state shift. A defect's cell is aligned with the perfect one on the levels of the half of the atoms that lie furthest from the defect. The atoms described are any hydroxyl's O, the nearest metal to any H on metal and, where electrons are trapped, the nearby metal or pair of metals whose spheres gain most s electrons in r²SCAN. Beside an H, those must also match the metals that hold the electrons in our DFT code. If that leaves no O or no metal, the most changed one is added, which is that within 4 Å whose 1s level the defect moves most, up or down. In, Ga and Zn count as bonded to O within 2.65, 2.35 and 2.5 Å, and to H within 2.45, 2.2 and 2.25, and H to O within 1.3. An initial-state shift can have the wrong sign beside a defect: in our first 450 or so defects, r²SCAN's hole added 0.4 to 1.0 eV at a hydroxyl, and took 0.3 to 1.0 eV from a metal with trapped electrons, 0.2 ± 0.1 from a hydride's metal and 0.1 ± 0.2 from an O beside a vacancy. Beside a charged defect that was alone, with no free carriers, the shifts would be roughly 0.2 eV higher for each positive charge and lower for each negative one, which can be 100% of them, and that isn't added. The few drawn atoms leave the zero of the shifts with a hole unsure by about 0.04 eV, or 8% of a shift of 0.5 eV. In five defects' cells, a cutoff of 600 eV or four k-points moved r²SCAN's shifts by at most 0.01 eV, or 2% of their mean size. Between gases, such shifts were within about 5% of those of PySCF with all electrons, though each metal had only two or three gases. No larger cell was tried, and no second code has repeated a film. Against hydroxyls' measured O 1s shifts in eight crystalline hydroxides and oxyhydroxides, r²SCAN's were 14% (0.16 eV) off on average, mostly too small, which passes our bar of 25%. LAK's and HSE06's were 12% off. In amorphous InGaZnO₄, ZnGa₂O₄ and ZnAl₂O₄, seven separations of O 1s from a metal's line, less the same in that metal's own oxide, were 92% (0.23 eV) off in r²SCAN, which misses that bar, though the sources themselves scatter by 0.1 to 0.3 eV. The shifts of metal–metal bonds in GaSe and InSe had the right sign and were 33% too small, but are too few for a test. No shift at a vacancy or a hydride was checked."], "members": [{"member": "cell 1, site 102", "note": "Its form leaves a lasting rearrangement of the film.", "r²SCAN": 0.19}, {"member": "cell 1, site 148", "note": "Its form leaves a lasting rearrangement of the film.", "r²SCAN": 0.32}, {"member": "cell 1, site 87", "r²SCAN": 0.27}, {"member": "cell 1, site 98", "r²SCAN": 0.27}, {"member": "cell 2, site 136", "note": "Its form leaves a lasting rearrangement of the film.", "r²SCAN": 0.08}, {"member": "cell 2, site 144", "note": "Its form leaves a lasting rearrangement of the film.", "r²SCAN": -0.11}, {"member": "cell 2, site 74", "note": "Its form leaves a lasting rearrangement of the film.", "r²SCAN": 0.2}, {"member": "cell 2, site 76", "r²SCAN": 0.15}, {"member": "cell 3, site 103", "note": "Its form lies over another that a wider search found at its site.", "r²SCAN": 0.33}, {"member": "cell 3, site 130", "r²SCAN": 0.09}, {"member": "cell 3, site 142", "note": "Its form lies over another that a wider search found at its site.", "r²SCAN": 0.15}, {"member": "cell 3, site 142, from a later search"}, {"member": "cell 3, site 144", "note": "Its form lies over another that a wider search found at its site.", "r²SCAN": 0.03}, {"member": "cell 3, site 144, from a later search", "r²SCAN": 0.29}, {"member": "cell 4, site 122", "note": "Its form leaves a lasting rearrangement of the film.", "r²SCAN": 0.04}, {"member": "cell 4, site 145", "note": "Its form leaves a lasting rearrangement of the film. Its form lies over another that a wider search found at its site.", "r²SCAN": 0.07}, {"member": "cell 4, site 170", "r²SCAN": 0.28}, {"member": "cell 4, site 89", "note": "Its form leaves a lasting rearrangement of the film.", "r²SCAN": 0.28}, {"member": "cell 5, site 174", "r²SCAN": 0.14}, {"member": "cell 5, site 76", "r²SCAN": 0.16}, {"member": "cell 5, site 78"}, {"member": "cell 5, site 89", "note": "Its form relaxes to another structure in HSE06.", "r²SCAN": 0.01}, {"member": "cell 6, site 129"}, {"member": "cell 6, site 151", "note": "Its form leaves a lasting rearrangement of the film."}, {"member": "cell 6, site 169", "r²SCAN": 0.13}, {"member": "cell 6, site 172", "note": "Its form lies over another that a wider search found at its site. Its form relaxes to another structure in HSE06."}, {"member": "cell 7, site 149", "note": "Its form leaves a lasting rearrangement of the film.", "r²SCAN": 0.35}, {"member": "cell 7, site 156", "note": "Its form leaves a lasting rearrangement of the film.", "r²SCAN": 0.04}, {"member": "cell 7, site 162", "note": "Its form lies over another that a wider search found at its site.", "r²SCAN": 0.07}, {"member": "cell 7, site 162, from a later search", "note": "Its form leaves a lasting rearrangement of the film.", "r²SCAN": -0.07}, {"member": "cell 7, site 99", "note": "Its form leaves a lasting rearrangement of the film. Its form lies over another that a wider search found at its site.", "r²SCAN": 0.27}, {"member": "cell 8, site 112", "note": "Its form lies over another that a wider search found at its site."}, {"member": "cell 8, site 134", "note": "Its form leaves a lasting rearrangement of the film."}, {"member": "cell 8, site 176", "r²SCAN": 0.07}, {"member": "cell 8, site 91", "r²SCAN": 0.32}]}, {"quantity": "the change from the perfect film in the number of the cell's O with an initial-state shift of over +0.8 eV at charge +2", "methods_and_checks": ["Plane-wave PAW DFT in VASP 6.6.1, with the potentials In_d, Ga_d_GW, Zn, O and H, at 450 eV, in a periodic amorphous cell of about 72 metal atoms, made self-consistent at the one k-point (¼, ¼, ¼). Each run begins with a rough one in PBEsol, which in a charged cell gives a BRMIX warning, as it starts from neutral atoms. Every run is a single point at a structure that r²SCAN relaxed in our DFT code, in a cell that a learned potential had quenched. A defect's structure is a minimum from a search about one site. It needn't be the lowest there, nor its charge the stable one. The cell has one defect for about 100 O, and a uniform background cancels any charge. Its O are matched to the perfect film's by the least movement, which also names any vacant site, and a distance from the defect is from the nearest of that site and its H. r²SCAN and LAK are meta-GGAs, and HSE06 is a screened hybrid. A shift is a core electron's binding energy, as XPS sees it, less its element's mean in the perfect cell. An initial-state shift has no hole, and is that of the depth of r²SCAN's 1s level, for the metals too. A shift with the hole comes from the cost in total energy of taking an electron from one atom's O 1s, In 3d, Ga 2p or Zn 2p shell and out of the cell, while the valence electrons relax, without spin, and the atoms and the other core electrons are held. That cost less the 1s level's depth is set against its mean over eight O, or two atoms of that metal, drawn at random from the perfect cell, and the difference is added to the initial-state shift. A defect's cell is aligned with the perfect one on the levels of the half of the atoms that lie furthest from the defect. The atoms described are any hydroxyl's O, the nearest metal to any H on metal and, where electrons are trapped, the nearby metal or pair of metals whose spheres gain most s electrons in r²SCAN. Beside an H, those must also match the metals that hold the electrons in our DFT code. If that leaves no O or no metal, the most changed one is added, which is that within 4 Å whose 1s level the defect moves most, up or down. In, Ga and Zn count as bonded to O within 2.65, 2.35 and 2.5 Å, and to H within 2.45, 2.2 and 2.25, and H to O within 1.3. An initial-state shift can have the wrong sign beside a defect: in our first 450 or so defects, r²SCAN's hole added 0.4 to 1.0 eV at a hydroxyl, and took 0.3 to 1.0 eV from a metal with trapped electrons, 0.2 ± 0.1 from a hydride's metal and 0.1 ± 0.2 from an O beside a vacancy. Beside a charged defect that was alone, with no free carriers, the shifts would be roughly 0.2 eV higher for each positive charge and lower for each negative one, which can be 100% of them, and that isn't added. The few drawn atoms leave the zero of the shifts with a hole unsure by about 0.04 eV, or 8% of a shift of 0.5 eV. In five defects' cells, a cutoff of 600 eV or four k-points moved r²SCAN's shifts by at most 0.01 eV, or 2% of their mean size. Between gases, such shifts were within about 5% of those of PySCF with all electrons, though each metal had only two or three gases. No larger cell was tried, and no second code has repeated a film. Against hydroxyls' measured O 1s shifts in eight crystalline hydroxides and oxyhydroxides, r²SCAN's were 14% (0.16 eV) off on average, mostly too small, which passes our bar of 25%. LAK's and HSE06's were 12% off. In amorphous InGaZnO₄, ZnGa₂O₄ and ZnAl₂O₄, seven separations of O 1s from a metal's line, less the same in that metal's own oxide, were 92% (0.23 eV) off in r²SCAN, which misses that bar, though the sources themselves scatter by 0.1 to 0.3 eV. The shifts of metal–metal bonds in GaSe and InSe had the right sign and were 33% too small, but are too few for a test. No shift at a vacancy or a hydride was checked."], "members": [{"member": "cell 1, site 102", "note": "Its form leaves a lasting rearrangement of the film.", "r²SCAN": 0.0}, {"member": "cell 1, site 148", "note": "Its form leaves a lasting rearrangement of the film.", "r²SCAN": 2.0}, {"member": "cell 1, site 87", "r²SCAN": 2.0}, {"member": "cell 1, site 98", "r²SCAN": 0.0}, {"member": "cell 2, site 136", "note": "Its form leaves a lasting rearrangement of the film.", "r²SCAN": 0.0}, {"member": "cell 2, site 144", "note": "Its form leaves a lasting rearrangement of the film.", "r²SCAN": 0.0}, {"member": "cell 2, site 74", "note": "Its form leaves a lasting rearrangement of the film.", "r²SCAN": 0.0}, {"member": "cell 2, site 76", "r²SCAN": -1.0}, {"member": "cell 3, site 103", "note": "Its form lies over another that a wider search found at its site.", "r²SCAN": 3.0}, {"member": "cell 3, site 130", "r²SCAN": 0.0}, {"member": "cell 3, site 142", "note": "Its form lies over another that a wider search found at its site.", "r²SCAN": 2.0}, {"member": "cell 3, site 142, from a later search", "r²SCAN": 1.0}, {"member": "cell 3, site 144", "note": "Its form lies over another that a wider search found at its site.", "r²SCAN": 1.0}, {"member": "cell 3, site 144, from a later search", "r²SCAN": 4.0}, {"member": "cell 4, site 122", "note": "Its form leaves a lasting rearrangement of the film.", "r²SCAN": 2.0}, {"member": "cell 4, site 145", "note": "Its form leaves a lasting rearrangement of the film. Its form lies over another that a wider search found at its site.", "r²SCAN": 1.0}, {"member": "cell 4, site 170", "r²SCAN": 1.0}, {"member": "cell 4, site 89", "note": "Its form leaves a lasting rearrangement of the film.", "r²SCAN": 1.0}, {"member": "cell 5, site 174", "r²SCAN": 1.0}, {"member": "cell 5, site 76", "r²SCAN": 2.0}, {"member": "cell 5, site 78", "r²SCAN": 1.0}, {"member": "cell 5, site 89", "note": "Its form relaxes to another structure in HSE06.", "r²SCAN": 0.0}, {"member": "cell 6, site 129", "r²SCAN": 2.0}, {"member": "cell 6, site 151", "note": "Its form leaves a lasting rearrangement of the film.", "r²SCAN": 2.0}, {"member": "cell 6, site 169", "r²SCAN": -2.0}, {"member": "cell 6, site 172", "note": "Its form lies over another that a wider search found at its site. Its form relaxes to another structure in HSE06.", "r²SCAN": 1.0}, {"member": "cell 7, site 149", "note": "Its form leaves a lasting rearrangement of the film.", "r²SCAN": 0.0}, {"member": "cell 7, site 156", "note": "Its form leaves a lasting rearrangement of the film.", "r²SCAN": 2.0}, {"member": "cell 7, site 162", "note": "Its form lies over another that a wider search found at its site.", "r²SCAN": 0.0}, {"member": "cell 7, site 162, from a later search", "note": "Its form leaves a lasting rearrangement of the film.", "r²SCAN": 0.0}, {"member": "cell 7, site 99", "note": "Its form leaves a lasting rearrangement of the film. Its form lies over another that a wider search found at its site.", "r²SCAN": 2.0}, {"member": "cell 8, site 112", "note": "Its form lies over another that a wider search found at its site.", "r²SCAN": 0.0}, {"member": "cell 8, site 134", "note": "Its form leaves a lasting rearrangement of the film.", "r²SCAN": 1.0}, {"member": "cell 8, site 176", "r²SCAN": 0.0}, {"member": "cell 8, site 91", "r²SCAN": 2.0}]}, {"quantity": "the Ga 2p shift of a metal with a share of the trapped electrons at charge 0, with the hole, in eV", "methods_and_checks": ["Plane-wave PAW DFT in VASP 6.6.1, with the potentials In_d, Ga_d_GW, Zn, O and H, at 450 eV, in a periodic amorphous cell of about 72 metal atoms, made self-consistent at the one k-point (¼, ¼, ¼). Each run begins with a rough one in PBEsol, which in a charged cell gives a BRMIX warning, as it starts from neutral atoms. Every run is a single point at a structure that r²SCAN relaxed in our DFT code, in a cell that a learned potential had quenched. A defect's structure is a minimum from a search about one site. It needn't be the lowest there, nor its charge the stable one. The cell has one defect for about 100 O, and a uniform background cancels any charge. Its O are matched to the perfect film's by the least movement, which also names any vacant site, and a distance from the defect is from the nearest of that site and its H. r²SCAN and LAK are meta-GGAs, and HSE06 is a screened hybrid. A shift is a core electron's binding energy, as XPS sees it, less its element's mean in the perfect cell. An initial-state shift has no hole, and is that of the depth of r²SCAN's 1s level, for the metals too. A shift with the hole comes from the cost in total energy of taking an electron from one atom's O 1s, In 3d, Ga 2p or Zn 2p shell and out of the cell, while the valence electrons relax, without spin, and the atoms and the other core electrons are held. That cost less the 1s level's depth is set against its mean over eight O, or two atoms of that metal, drawn at random from the perfect cell, and the difference is added to the initial-state shift. A defect's cell is aligned with the perfect one on the levels of the half of the atoms that lie furthest from the defect. The atoms described are any hydroxyl's O, the nearest metal to any H on metal and, where electrons are trapped, the nearby metal or pair of metals whose spheres gain most s electrons in r²SCAN. Beside an H, those must also match the metals that hold the electrons in our DFT code. If that leaves no O or no metal, the most changed one is added, which is that within 4 Å whose 1s level the defect moves most, up or down. In, Ga and Zn count as bonded to O within 2.65, 2.35 and 2.5 Å, and to H within 2.45, 2.2 and 2.25, and H to O within 1.3. An initial-state shift can have the wrong sign beside a defect: in our first 450 or so defects, r²SCAN's hole added 0.4 to 1.0 eV at a hydroxyl, and took 0.3 to 1.0 eV from a metal with trapped electrons, 0.2 ± 0.1 from a hydride's metal and 0.1 ± 0.2 from an O beside a vacancy. Beside a charged defect that was alone, with no free carriers, the shifts would be roughly 0.2 eV higher for each positive charge and lower for each negative one, which can be 100% of them, and that isn't added. The few drawn atoms leave the zero of the shifts with a hole unsure by about 0.04 eV, or 8% of a shift of 0.5 eV. In five defects' cells, a cutoff of 600 eV or four k-points moved r²SCAN's shifts by at most 0.01 eV, or 2% of their mean size. Between gases, such shifts were within about 5% of those of PySCF with all electrons, though each metal had only two or three gases. No larger cell was tried, and no second code has repeated a film. Against hydroxyls' measured O 1s shifts in eight crystalline hydroxides and oxyhydroxides, r²SCAN's were 14% (0.16 eV) off on average, mostly too small, which passes our bar of 25%. LAK's and HSE06's were 12% off. In amorphous InGaZnO₄, ZnGa₂O₄ and ZnAl₂O₄, seven separations of O 1s from a metal's line, less the same in that metal's own oxide, were 92% (0.23 eV) off in r²SCAN, which misses that bar, though the sources themselves scatter by 0.1 to 0.3 eV. The shifts of metal–metal bonds in GaSe and InSe had the right sign and were 33% too small, but are too few for a test. No shift at a vacancy or a hydride was checked."], "members": [{"member": "cell 1, site 102, Ga 57 (3 O)", "note": "Its form is shallow in r²SCAN, and may ionise in a larger cell.", "r²SCAN": -0.91, "LAK": -1.01, "HSE06": -0.95}, {"member": "cell 1, site 148, Ga 60 (4 O)", "r²SCAN": -0.32, "LAK": -0.38, "HSE06": -0.35}, {"member": "cell 1, site 87, Ga 68 (3 O)", "LAK": -0.54, "HSE06": -0.51}, {"member": "cell 1, site 98, Ga 64 (3 O)", "r²SCAN": -0.6, "LAK": -0.63, "HSE06": -0.62}, {"r²SCAN": -0.14, "HSE06": -0.15}, {"member": "cell 2, site 76, Ga 56 (3 O)"}, {"member": "cell 3, site 142, Ga 70 (3 O)", "r²SCAN": -0.24, "HSE06": -0.28}, {"member": "cell 3, site 144, Ga 60 (3 O)", "r²SCAN": -0.36, "LAK": -0.36, "HSE06": -0.41}, {"member": "cell 4, site 122, Ga 65 (3 O)", "r²SCAN": -0.35, "LAK": -0.39, "HSE06": -0.4}, {"member": "cell 5, site 174, Ga 61 (3 O)", "r²SCAN": -0.47}, {"member": "cell 5, site 174, Ga 65 (3 O)", "r²SCAN": -0.11, "HSE06": -0.14}, {"member": "cell 5, site 76, Ga 68 (4 O)", "note": "Its form is shallow in r²SCAN, and may ionise in a larger cell.", "r²SCAN": -0.56, "LAK": -0.6, "HSE06": -0.6}, {"member": "cell 7, site 149, Ga 67 (3 O)", "note": "Its form is shallow in r²SCAN, and may ionise in a larger cell. Its form relaxes to another structure in HSE06.", "r²SCAN": -1.22, "LAK": -1.33, "HSE06": -1.39}, {"member": "cell 8, site 134, Ga 69 (3 O)", "r²SCAN": -0.32, "LAK": -0.36, "HSE06": -0.33}]}, {"quantity": "the In 3d shift of the most changed metal within 4 Å at charge +2, with the hole, in eV", "methods_and_checks": ["Plane-wave PAW DFT in VASP 6.6.1, with the potentials In_d, Ga_d_GW, Zn, O and H, at 450 eV, in a periodic amorphous cell of about 72 metal atoms, made self-consistent at the one k-point (¼, ¼, ¼). Each run begins with a rough one in PBEsol, which in a charged cell gives a BRMIX warning, as it starts from neutral atoms. Every run is a single point at a structure that r²SCAN relaxed in our DFT code, in a cell that a learned potential had quenched. A defect's structure is a minimum from a search about one site. It needn't be the lowest there, nor its charge the stable one. The cell has one defect for about 100 O, and a uniform background cancels any charge. Its O are matched to the perfect film's by the least movement, which also names any vacant site, and a distance from the defect is from the nearest of that site and its H. r²SCAN and LAK are meta-GGAs, and HSE06 is a screened hybrid. A shift is a core electron's binding energy, as XPS sees it, less its element's mean in the perfect cell. An initial-state shift has no hole, and is that of the depth of r²SCAN's 1s level, for the metals too. A shift with the hole comes from the cost in total energy of taking an electron from one atom's O 1s, In 3d, Ga 2p or Zn 2p shell and out of the cell, while the valence electrons relax, without spin, and the atoms and the other core electrons are held. That cost less the 1s level's depth is set against its mean over eight O, or two atoms of that metal, drawn at random from the perfect cell, and the difference is added to the initial-state shift. A defect's cell is aligned with the perfect one on the levels of the half of the atoms that lie furthest from the defect. The atoms described are any hydroxyl's O, the nearest metal to any H on metal and, where electrons are trapped, the nearby metal or pair of metals whose spheres gain most s electrons in r²SCAN. Beside an H, those must also match the metals that hold the electrons in our DFT code. If that leaves no O or no metal, the most changed one is added, which is that within 4 Å whose 1s level the defect moves most, up or down. In, Ga and Zn count as bonded to O within 2.65, 2.35 and 2.5 Å, and to H within 2.45, 2.2 and 2.25, and H to O within 1.3. An initial-state shift can have the wrong sign beside a defect: in our first 450 or so defects, r²SCAN's hole added 0.4 to 1.0 eV at a hydroxyl, and took 0.3 to 1.0 eV from a metal with trapped electrons, 0.2 ± 0.1 from a hydride's metal and 0.1 ± 0.2 from an O beside a vacancy. Beside a charged defect that was alone, with no free carriers, the shifts would be roughly 0.2 eV higher for each positive charge and lower for each negative one, which can be 100% of them, and that isn't added. The few drawn atoms leave the zero of the shifts with a hole unsure by about 0.04 eV, or 8% of a shift of 0.5 eV. In five defects' cells, a cutoff of 600 eV or four k-points moved r²SCAN's shifts by at most 0.01 eV, or 2% of their mean size. Between gases, such shifts were within about 5% of those of PySCF with all electrons, though each metal had only two or three gases. No larger cell was tried, and no second code has repeated a film. Against hydroxyls' measured O 1s shifts in eight crystalline hydroxides and oxyhydroxides, r²SCAN's were 14% (0.16 eV) off on average, mostly too small, which passes our bar of 25%. LAK's and HSE06's were 12% off. In amorphous InGaZnO₄, ZnGa₂O₄ and ZnAl₂O₄, seven separations of O 1s from a metal's line, less the same in that metal's own oxide, were 92% (0.23 eV) off in r²SCAN, which misses that bar, though the sources themselves scatter by 0.1 to 0.3 eV. The shifts of metal–metal bonds in GaSe and InSe had the right sign and were 33% too small, but are too few for a test. No shift at a vacancy or a hydride was checked."], "members": [{"member": "cell 1, site 102, In 48 (6 O)", "note": "Its form leaves a lasting rearrangement of the film.", "r²SCAN": -0.08, "LAK": -0.06, "HSE06": -0.1}, {"member": "cell 1, site 87, In 8 (5 O)"}, {"member": "cell 1, site 98, In 21 (4 O)", "LAK": 0.44, "HSE06": 0.5}, {"note": "Its form leaves a lasting rearrangement of the film.", "r²SCAN": 0.15, "LAK": 0.16}, {"member": "cell 2, site 74, In 14 (5 O)", "note": "Its form leaves a lasting rearrangement of the film.", "r²SCAN": 0.34, "LAK": 0.34, "HSE06": 0.38}, {"member": "cell 3, site 103, In 10 (6 O)", "note": "Its form lies over another that a wider search found at its site.", "r²SCAN": 0.74, "LAK": 0.78, "HSE06": 0.78}, {"member": "cell 3, site 130, In 33 (4 O)", "r²SCAN": 0.3, "LAK": 0.27, "HSE06": 0.35}, {"member": "cell 3, site 142, In 19 (5 O)", "note": "Its form lies over another that a wider search found at its site.", "LAK": -0.22, "HSE06": -0.16}, {"member": "cell 3, site 142, from a later search, In 46 (5 O)", "r²SCAN": 0.79, "LAK": 0.8, "HSE06": 0.84}, {"member": "cell 4, site 122, In 17 (6 O)", "note": "Its form leaves a lasting rearrangement of the film.", "r²SCAN": 0.36, "LAK": 0.38, "HSE06": 0.39}, {"member": "cell 4, site 145, In 25 (5 O)", "note": "Its form leaves a lasting rearrangement of the film. Its form lies over another that a wider search found at its site.", "r²SCAN": -0.03, "LAK": -0.06, "HSE06": -0.01}, {"member": "cell 4, site 170, In 20 (5 O)", "r²SCAN": 0.27, "HSE06": 0.3}, {"member": "cell 4, site 89, In 13 (5 O)", "note": "Its form leaves a lasting rearrangement of the film.", "r²SCAN": 0.44, "HSE06": 0.47}, {"member": "cell 5, site 174, In 30 (6 O)", "r²SCAN": 0.16, "HSE06": 0.15}, {"member": "cell 5, site 89, In 6 (6 O)", "note": "Its form relaxes to another structure in HSE06.", "r²SCAN": 0.35, "LAK": 0.37, "HSE06": 0.36}, {"member": "cell 6, site 129, In 38 (5 O)", "LAK": 0.53, "HSE06": 0.53}, {"note": "Its form leaves a lasting rearrangement of the film."}, {"member": "cell 6, site 169, In 15 (5 O)", "r²SCAN": 0.21, "LAK": 0.19, "HSE06": 0.23}, {"member": "cell 7, site 149, In 0 (5 O)", "note": "Its form leaves a lasting rearrangement of the film.", "r²SCAN": 0.38, "HSE06": 0.39}, {"member": "cell 7, site 156, In 20 (5 O)", "note": "Its form leaves a lasting rearrangement of the film.", "r²SCAN": 0.41, "LAK": 0.44}, {"member": "cell 7, site 162, In 53 (4 O)", "note": "Its form lies over another that a wider search found at its site.", "r²SCAN": 0.73, "LAK": 0.75, "HSE06": 0.8}, {"member": "cell 7, site 162, from a later search, In 53 (5 O)", "note": "Its form leaves a lasting rearrangement of the film.", "r²SCAN": 0.47, "HSE06": 0.5}, {"member": "cell 7, site 99, In 42 (4 O)", "note": "Its form leaves a lasting rearrangement of the film. Its form lies over another that a wider search found at its site.", "r²SCAN": 0.54, "LAK": 0.55}, {"note": "Its form lies over another that a wider search found at its site."}, {"member": "cell 8, site 134, In 50 (4 O)", "note": "Its form leaves a lasting rearrangement of the film.", "r²SCAN": 0.73, "LAK": 0.73, "HSE06": 0.8}, {"member": "cell 8, site 176, In 6 (5 O)", "LAK": 0.16, "HSE06": 0.2}, {"member": "cell 8, site 91, In 10 (5 O)"}]}, {"quantity": "the In 3d shift of a metal with a share of the trapped electrons at charge 0, with the hole, in eV", "methods_and_checks": ["Plane-wave PAW DFT in VASP 6.6.1, with the potentials In_d, Ga_d_GW, Zn, O and H, at 450 eV, in a periodic amorphous cell of about 72 metal atoms, made self-consistent at the one k-point (¼, ¼, ¼). Each run begins with a rough one in PBEsol, which in a charged cell gives a BRMIX warning, as it starts from neutral atoms. Every run is a single point at a structure that r²SCAN relaxed in our DFT code, in a cell that a learned potential had quenched. A defect's structure is a minimum from a search about one site. It needn't be the lowest there, nor its charge the stable one. The cell has one defect for about 100 O, and a uniform background cancels any charge. Its O are matched to the perfect film's by the least movement, which also names any vacant site, and a distance from the defect is from the nearest of that site and its H. r²SCAN and LAK are meta-GGAs, and HSE06 is a screened hybrid. A shift is a core electron's binding energy, as XPS sees it, less its element's mean in the perfect cell. An initial-state shift has no hole, and is that of the depth of r²SCAN's 1s level, for the metals too. A shift with the hole comes from the cost in total energy of taking an electron from one atom's O 1s, In 3d, Ga 2p or Zn 2p shell and out of the cell, while the valence electrons relax, without spin, and the atoms and the other core electrons are held. That cost less the 1s level's depth is set against its mean over eight O, or two atoms of that metal, drawn at random from the perfect cell, and the difference is added to the initial-state shift. A defect's cell is aligned with the perfect one on the levels of the half of the atoms that lie furthest from the defect. The atoms described are any hydroxyl's O, the nearest metal to any H on metal and, where electrons are trapped, the nearby metal or pair of metals whose spheres gain most s electrons in r²SCAN. Beside an H, those must also match the metals that hold the electrons in our DFT code. If that leaves no O or no metal, the most changed one is added, which is that within 4 Å whose 1s level the defect moves most, up or down. In, Ga and Zn count as bonded to O within 2.65, 2.35 and 2.5 Å, and to H within 2.45, 2.2 and 2.25, and H to O within 1.3. An initial-state shift can have the wrong sign beside a defect: in our first 450 or so defects, r²SCAN's hole added 0.4 to 1.0 eV at a hydroxyl, and took 0.3 to 1.0 eV from a metal with trapped electrons, 0.2 ± 0.1 from a hydride's metal and 0.1 ± 0.2 from an O beside a vacancy. Beside a charged defect that was alone, with no free carriers, the shifts would be roughly 0.2 eV higher for each positive charge and lower for each negative one, which can be 100% of them, and that isn't added. The few drawn atoms leave the zero of the shifts with a hole unsure by about 0.04 eV, or 8% of a shift of 0.5 eV. In five defects' cells, a cutoff of 600 eV or four k-points moved r²SCAN's shifts by at most 0.01 eV, or 2% of their mean size. Between gases, such shifts were within about 5% of those of PySCF with all electrons, though each metal had only two or three gases. No larger cell was tried, and no second code has repeated a film. Against hydroxyls' measured O 1s shifts in eight crystalline hydroxides and oxyhydroxides, r²SCAN's were 14% (0.16 eV) off on average, mostly too small, which passes our bar of 25%. LAK's and HSE06's were 12% off. In amorphous InGaZnO₄, ZnGa₂O₄ and ZnAl₂O₄, seven separations of O 1s from a metal's line, less the same in that metal's own oxide, were 92% (0.23 eV) off in r²SCAN, which misses that bar, though the sources themselves scatter by 0.1 to 0.3 eV. The shifts of metal–metal bonds in GaSe and InSe had the right sign and were 33% too small, but are too few for a test. No shift at a vacancy or a hydride was checked."], "members": [{"member": "cell 1, site 102, In 53 (5 O)", "note": "Its form is shallow in r²SCAN, and may ionise in a larger cell.", "LAK": -0.44, "HSE06": -0.51}, {"member": "cell 1, site 148, In 37 (3 O)", "r²SCAN": -0.51}, {"member": "cell 1, site 87, In 2 (5 O)", "r²SCAN": -0.3, "LAK": -0.33, "HSE06": -0.37}, {"r²SCAN": -0.29, "LAK": -0.33, "HSE06": -0.32}, {"member": "cell 2, site 144, In 33 (4 O)", "note": "Its form is shallow in r²SCAN, and may ionise in a larger cell. Its form leaves a lasting rearrangement of the film.", "r²SCAN": -0.44}, {"member": "cell 2, site 144, In 8 (4 O)", "note": "Its form is shallow in r²SCAN, and may ionise in a larger cell. Its form leaves a lasting rearrangement of the film.", "HSE06": -0.58}, {"member": "cell 2, site 74, In 39 (4 O)", "r²SCAN": -0.27, "LAK": -0.32, "HSE06": -0.31}, {"member": "cell 2, site 74, In 7 (3 O)", "r²SCAN": -0.32, "LAK": -0.36, "HSE06": -0.34}, {"member": "cell 2, site 76, In 5 (4 O)", "LAK": -0.25, "HSE06": -0.33}, {"member": "cell 3, site 103, In 10 (3 O)", "note": "Its form is shallow in r²SCAN, and may ionise in a larger cell."}, {"member": "cell 3, site 130, In 6 (4 O)", "r²SCAN": -0.23, "LAK": -0.25, "HSE06": -0.28}, {"member": "cell 3, site 130, In 9 (5 O)", "r²SCAN": -0.31, "LAK": -0.35, "HSE06": -0.33}, {"member": "cell 3, site 144, In 40 (4 O)", "r²SCAN": -0.37, "LAK": -0.44, "HSE06": -0.42}, {"member": "cell 4, site 122, In 37 (5 O)", "r²SCAN": -0.08, "LAK": -0.07, "HSE06": -0.14}, {"member": "cell 4, site 170, In 12 (4 O)", "note": "Its form is shallow in r²SCAN, and may ionise in a larger cell. Its form relaxes to another structure in HSE06.", "r²SCAN": -0.47, "LAK": -0.51, "HSE06": -0.55}, {"member": "cell 4, site 170, In 23 (5 O)", "note": "Its form is shallow in r²SCAN, and may ionise in a larger cell. Its form relaxes to another structure in HSE06.", "r²SCAN": -0.33, "LAK": -0.34, "HSE06": -0.42}, {"member": "cell 5, site 76, In 13 (5 O)", "note": "Its form is shallow in r²SCAN, and may ionise in a larger cell.", "LAK": -0.27, "HSE06": -0.34}, {"member": "cell 5, site 78, In 11 (4 O)", "note": "Its form is shallow in r²SCAN, and may ionise in a larger cell.", "r²SCAN": -0.51, "LAK": -0.58, "HSE06": -0.6}, {"member": "cell 5, site 78, In 38 (5 O)", "note": "Its form is shallow in r²SCAN, and may ionise in a larger cell.", "r²SCAN": -0.65, "LAK": -0.72, "HSE06": -0.77}, {"member": "cell 5, site 89, In 10 (3 O)", "r²SCAN": 0.01, "LAK": 0.0, "HSE06": 0.02}, {"member": "cell 6, site 129, In 38 (4 O)", "note": "Its form is shallow in r²SCAN, and may ionise in a larger cell.", "HSE06": -0.7}, {"member": "cell 6, site 129, In 50 (5 O)", "note": "Its form is shallow in r²SCAN, and may ionise in a larger cell.", "r²SCAN": -0.06, "LAK": -0.04, "HSE06": -0.13}, {"note": "Its form is shallow in r²SCAN, and may ionise in a larger cell.", "LAK": -0.41, "HSE06": -0.54}, {"note": "Its form is shallow in r²SCAN, and may ionise in a larger cell.", "LAK": -0.29, "HSE06": -0.33}, {"member": "cell 6, site 169, In 1 (3 O)", "r²SCAN": -0.07, "LAK": -0.06, "HSE06": -0.09}, {"member": "cell 7, site 156, In 14 (5 O)", "note": "Its form is shallow in r²SCAN, and may ionise in a larger cell.", "r²SCAN": -0.3, "LAK": -0.31, "HSE06": -0.39}, {"member": "cell 7, site 156, In 20 (4 O)", "note": "Its form is shallow in r²SCAN, and may ionise in a larger cell.", "LAK": -0.5}, {"member": "cell 7, site 162, In 25 (5 O)", "note": "Its form is shallow in r²SCAN, and may ionise in a larger cell. Its form leaves a lasting rearrangement of the film.", "r²SCAN": -0.6, "HSE06": -0.74}, {"member": "cell 7, site 99, In 36 (4 O)", "r²SCAN": -0.21, "LAK": -0.2}, {"member": "cell 7, site 99, In 42 (4 O)", "r²SCAN": -0.38, "LAK": -0.42, "HSE06": -0.42}, {"r²SCAN": -0.08, "LAK": -0.05}, {"r²SCAN": -0.38, "HSE06": -0.39}, {"member": "cell 8, site 134, In 3 (4 O)", "r²SCAN": 0.16, "HSE06": 0.15}, {"member": "cell 8, site 176, In 14 (4 O)", "note": "Its form is shallow in r²SCAN, and may ionise in a larger cell.", "r²SCAN": -0.6, "LAK": -0.62, "HSE06": -0.69}, {"member": "cell 8, site 176, In 8 (5 O)", "note": "Its form is shallow in r²SCAN, and may ionise in a larger cell.", "r²SCAN": -0.27, "LAK": -0.31, "HSE06": -0.33}]}, {"quantity": "the O 1s shift of the most changed O within 4 Å at charge 0, with the hole, in eV", "methods_and_checks": ["Plane-wave PAW DFT in VASP 6.6.1, with the potentials In_d, Ga_d_GW, Zn, O and H, at 450 eV, in a periodic amorphous cell of about 72 metal atoms, made self-consistent at the one k-point (¼, ¼, ¼). Each run begins with a rough one in PBEsol, which in a charged cell gives a BRMIX warning, as it starts from neutral atoms. Every run is a single point at a structure that r²SCAN relaxed in our DFT code, in a cell that a learned potential had quenched. A defect's structure is a minimum from a search about one site. It needn't be the lowest there, nor its charge the stable one. The cell has one defect for about 100 O, and a uniform background cancels any charge. Its O are matched to the perfect film's by the least movement, which also names any vacant site, and a distance from the defect is from the nearest of that site and its H. r²SCAN and LAK are meta-GGAs, and HSE06 is a screened hybrid. A shift is a core electron's binding energy, as XPS sees it, less its element's mean in the perfect cell. An initial-state shift has no hole, and is that of the depth of r²SCAN's 1s level, for the metals too. A shift with the hole comes from the cost in total energy of taking an electron from one atom's O 1s, In 3d, Ga 2p or Zn 2p shell and out of the cell, while the valence electrons relax, without spin, and the atoms and the other core electrons are held. That cost less the 1s level's depth is set against its mean over eight O, or two atoms of that metal, drawn at random from the perfect cell, and the difference is added to the initial-state shift. A defect's cell is aligned with the perfect one on the levels of the half of the atoms that lie furthest from the defect. The atoms described are any hydroxyl's O, the nearest metal to any H on metal and, where electrons are trapped, the nearby metal or pair of metals whose spheres gain most s electrons in r²SCAN. Beside an H, those must also match the metals that hold the electrons in our DFT code. If that leaves no O or no metal, the most changed one is added, which is that within 4 Å whose 1s level the defect moves most, up or down. In, Ga and Zn count as bonded to O within 2.65, 2.35 and 2.5 Å, and to H within 2.45, 2.2 and 2.25, and H to O within 1.3. An initial-state shift can have the wrong sign beside a defect: in our first 450 or so defects, r²SCAN's hole added 0.4 to 1.0 eV at a hydroxyl, and took 0.3 to 1.0 eV from a metal with trapped electrons, 0.2 ± 0.1 from a hydride's metal and 0.1 ± 0.2 from an O beside a vacancy. Beside a charged defect that was alone, with no free carriers, the shifts would be roughly 0.2 eV higher for each positive charge and lower for each negative one, which can be 100% of them, and that isn't added. The few drawn atoms leave the zero of the shifts with a hole unsure by about 0.04 eV, or 8% of a shift of 0.5 eV. In five defects' cells, a cutoff of 600 eV or four k-points moved r²SCAN's shifts by at most 0.01 eV, or 2% of their mean size. Between gases, such shifts were within about 5% of those of PySCF with all electrons, though each metal had only two or three gases. No larger cell was tried, and no second code has repeated a film. Against hydroxyls' measured O 1s shifts in eight crystalline hydroxides and oxyhydroxides, r²SCAN's were 14% (0.16 eV) off on average, mostly too small, which passes our bar of 25%. LAK's and HSE06's were 12% off. In amorphous InGaZnO₄, ZnGa₂O₄ and ZnAl₂O₄, seven separations of O 1s from a metal's line, less the same in that metal's own oxide, were 92% (0.23 eV) off in r²SCAN, which misses that bar, though the sources themselves scatter by 0.1 to 0.3 eV. The shifts of metal–metal bonds in GaSe and InSe had the right sign and were 33% too small, but are too few for a test. No shift at a vacancy or a hydride was checked."], "members": [{"note": "Its form is shallow in r²SCAN, and may ionise in a larger cell.", "LAK": 0.13, "HSE06": 0.1}, {"member": "cell 1, site 148, O 115 (InGa2)", "r²SCAN": 0.05, "LAK": 0.05, "HSE06": 0.05}, {"member": "cell 1, site 87, O 106 (In2Ga)", "r²SCAN": -0.04, "LAK": -0.02, "HSE06": -0.06}, {"member": "cell 1, site 98, O 170 (In3)", "r²SCAN": -0.21, "LAK": -0.23, "HSE06": -0.24}, {"r²SCAN": 0.22, "LAK": 0.2, "HSE06": 0.22}, {"member": "cell 2, site 144, O 139 (In3)", "note": "Its form is shallow in r²SCAN, and may ionise in a larger cell. Its form leaves a lasting rearrangement of the film.", "r²SCAN": -1.5, "LAK": -1.58, "HSE06": -1.61}, {"member": "cell 2, site 74, O 110 (In3)", "r²SCAN": -0.54}, {"member": "cell 2, site 76, O 105 (In2Ga)", "r²SCAN": -0.56, "LAK": -0.6}, {"member": "cell 3, site 103, O 152 (In2Ga)", "note": "Its form is shallow in r²SCAN, and may ionise in a larger cell.", "r²SCAN": -0.27, "LAK": -0.31, "HSE06": -0.34}, {"member": "cell 3, site 130, O 89 (In4)", "r²SCAN": -0.03, "LAK": -0.07, "HSE06": -0.05}, {"member": "cell 3, site 142, O 168 (In2Ga2)", "r²SCAN": -0.03, "LAK": -0.06, "HSE06": -0.05}, {"r²SCAN": 0.1, "LAK": 0.08, "HSE06": 0.1}, {"member": "cell 4, site 122, O 153 (In2Ga)", "r²SCAN": -0.23}, {"member": "cell 4, site 170, O 98 (In4)", "note": "Its form is shallow in r²SCAN, and may ionise in a larger cell. Its form relaxes to another structure in HSE06.", "r²SCAN": -0.06, "LAK": -0.07, "HSE06": -0.08}, {"member": "cell 5, site 174, O 99 (InGa2)", "LAK": 0.19, "HSE06": 0.14}, {"note": "Its form is shallow in r²SCAN, and may ionise in a larger cell.", "r²SCAN": 0.06, "LAK": 0.05, "HSE06": 0.01}, {"note": "Its form is shallow in r²SCAN, and may ionise in a larger cell.", "LAK": 0.16, "HSE06": 0.15}, {"member": "cell 5, site 89, O 135 (In3Ga)", "r²SCAN": 0.47, "LAK": 0.47}, {"member": "cell 6, site 129, O 72 (In4)", "note": "Its form is shallow in r²SCAN, and may ionise in a larger cell.", "r²SCAN": -0.01, "LAK": -0.06, "HSE06": -0.04}, {"note": "Its form is shallow in r²SCAN, and may ionise in a larger cell.", "r²SCAN": 0.13, "LAK": 0.06, "HSE06": 0.07}, {"member": "cell 6, site 169, O 134 (In2Ga)", "r²SCAN": 0.19, "HSE06": 0.15}, {"member": "cell 7, site 149, O 148 (In3Ga)", "note": "Its form is shallow in r²SCAN, and may ionise in a larger cell. Its form relaxes to another structure in HSE06.", "r²SCAN": 0.62}, {"member": "cell 7, site 156, O 126 (In4)", "note": "Its form is shallow in r²SCAN, and may ionise in a larger cell.", "r²SCAN": 0.19, "LAK": 0.15, "HSE06": 0.16}, {"member": "cell 7, site 162, O 108 (In2Ga)", "note": "Its form is shallow in r²SCAN, and may ionise in a larger cell. Its form leaves a lasting rearrangement of the film.", "r²SCAN": 0.1, "LAK": 0.07, "HSE06": 0.06}, {"member": "cell 7, site 99, O 175 (In4)", "LAK": 0.15, "HSE06": 0.19}, {"LAK": 0.24}, {"member": "cell 8, site 134, O 102 (In2Ga)", "r²SCAN": 0.23, "LAK": 0.23, "HSE06": 0.23}, {"member": "cell 8, site 176, O 174 (In2Ga2)", "note": "Its form is shallow in r²SCAN, and may ionise in a larger cell.", "r²SCAN": 0.4, "LAK": 0.36, "HSE06": 0.38}]}, {"quantity": "the O 1s shift of the most changed O within 4 Å at charge +2, with the hole, in eV", "methods_and_checks": ["Plane-wave PAW DFT in VASP 6.6.1, with the potentials In_d, Ga_d_GW, Zn, O and H, at 450 eV, in a periodic amorphous cell of about 72 metal atoms, made self-consistent at the one k-point (¼, ¼, ¼). Each run begins with a rough one in PBEsol, which in a charged cell gives a BRMIX warning, as it starts from neutral atoms. Every run is a single point at a structure that r²SCAN relaxed in our DFT code, in a cell that a learned potential had quenched. A defect's structure is a minimum from a search about one site. It needn't be the lowest there, nor its charge the stable one. The cell has one defect for about 100 O, and a uniform background cancels any charge. Its O are matched to the perfect film's by the least movement, which also names any vacant site, and a distance from the defect is from the nearest of that site and its H. r²SCAN and LAK are meta-GGAs, and HSE06 is a screened hybrid. A shift is a core electron's binding energy, as XPS sees it, less its element's mean in the perfect cell. An initial-state shift has no hole, and is that of the depth of r²SCAN's 1s level, for the metals too. A shift with the hole comes from the cost in total energy of taking an electron from one atom's O 1s, In 3d, Ga 2p or Zn 2p shell and out of the cell, while the valence electrons relax, without spin, and the atoms and the other core electrons are held. That cost less the 1s level's depth is set against its mean over eight O, or two atoms of that metal, drawn at random from the perfect cell, and the difference is added to the initial-state shift. A defect's cell is aligned with the perfect one on the levels of the half of the atoms that lie furthest from the defect. The atoms described are any hydroxyl's O, the nearest metal to any H on metal and, where electrons are trapped, the nearby metal or pair of metals whose spheres gain most s electrons in r²SCAN. Beside an H, those must also match the metals that hold the electrons in our DFT code. If that leaves no O or no metal, the most changed one is added, which is that within 4 Å whose 1s level the defect moves most, up or down. In, Ga and Zn count as bonded to O within 2.65, 2.35 and 2.5 Å, and to H within 2.45, 2.2 and 2.25, and H to O within 1.3. An initial-state shift can have the wrong sign beside a defect: in our first 450 or so defects, r²SCAN's hole added 0.4 to 1.0 eV at a hydroxyl, and took 0.3 to 1.0 eV from a metal with trapped electrons, 0.2 ± 0.1 from a hydride's metal and 0.1 ± 0.2 from an O beside a vacancy. Beside a charged defect that was alone, with no free carriers, the shifts would be roughly 0.2 eV higher for each positive charge and lower for each negative one, which can be 100% of them, and that isn't added. The few drawn atoms leave the zero of the shifts with a hole unsure by about 0.04 eV, or 8% of a shift of 0.5 eV. In five defects' cells, a cutoff of 600 eV or four k-points moved r²SCAN's shifts by at most 0.01 eV, or 2% of their mean size. Between gases, such shifts were within about 5% of those of PySCF with all electrons, though each metal had only two or three gases. No larger cell was tried, and no second code has repeated a film. Against hydroxyls' measured O 1s shifts in eight crystalline hydroxides and oxyhydroxides, r²SCAN's were 14% (0.16 eV) off on average, mostly too small, which passes our bar of 25%. LAK's and HSE06's were 12% off. In amorphous InGaZnO₄, ZnGa₂O₄ and ZnAl₂O₄, seven separations of O 1s from a metal's line, less the same in that metal's own oxide, were 92% (0.23 eV) off in r²SCAN, which misses that bar, though the sources themselves scatter by 0.1 to 0.3 eV. The shifts of metal–metal bonds in GaSe and InSe had the right sign and were 33% too small, but are too few for a test. No shift at a vacancy or a hydride was checked."], "members": [{"member": "cell 1, site 102, O 156 (In3Ga)", "note": "Its form leaves a lasting rearrangement of the film.", "LAK": 0.62}, {"member": "cell 1, site 148, O 104 (In3Ga)", "note": "Its form leaves a lasting rearrangement of the film.", "r²SCAN": 0.23, "LAK": 0.21, "HSE06": 0.23}, {"member": "cell 1, site 87, O 175 (In4)", "LAK": 0.47}, {"member": "cell 1, site 98, O 177 (In2Ga)", "LAK": 0.63, "HSE06": 0.6}, {"note": "Its form leaves a lasting rearrangement of the film.", "r²SCAN": 0.15, "LAK": 0.14, "HSE06": 0.16}, {"member": "cell 2, site 144, O 109 (In2Ga)", "note": "Its form leaves a lasting rearrangement of the film.", "r²SCAN": -0.05, "LAK": -0.08, "HSE06": -0.07}, {"member": "cell 2, site 74, O 134 (In2Ga)", "note": "Its form leaves a lasting rearrangement of the film.", "r²SCAN": 0.82, "LAK": 0.84, "HSE06": 0.86}, {"member": "cell 2, site 76, O 121 (In4)", "LAK": 0.24, "HSE06": 0.29}, {"member": "cell 3, site 103, O 81 (In4)", "note": "Its form lies over another that a wider search found at its site.", "r²SCAN": 0.32, "LAK": 0.32, "HSE06": 0.34}, {"member": "cell 3, site 130, O 89 (In4)", "r²SCAN": 0.25, "LAK": 0.25, "HSE06": 0.27}, {"member": "cell 3, site 142, O 168 (InGa2)", "note": "Its form lies over another that a wider search found at its site.", "r²SCAN": 0.93, "LAK": 0.97, "HSE06": 0.95}, {"member": "cell 3, site 142, from a later search, O 113 (In4)", "r²SCAN": 0.58, "HSE06": 0.6}, {"member": "cell 3, site 144, O 165 (In2Ga)", "note": "Its form lies over another that a wider search found at its site.", "r²SCAN": -0.1, "LAK": -0.09}, {"member": "cell 3, site 144, from a later search, O 143 (InGa2)", "r²SCAN": 1.07, "LAK": 1.12, "HSE06": 1.1}, {"member": "cell 4, site 122, O 175 (In3Ga)", "note": "Its form leaves a lasting rearrangement of the film.", "r²SCAN": 0.11}, {"member": "cell 4, site 145, O 123 (In2Ga)", "note": "Its form leaves a lasting rearrangement of the film. Its form lies over another that a wider search found at its site.", "r²SCAN": 0.34, "LAK": 0.35, "HSE06": 0.36}, {"member": "cell 4, site 170, O 170 (In3)", "r²SCAN": 0.2, "LAK": 0.19, "HSE06": 0.25}, {"member": "cell 4, site 89, O 105 (In2Ga2)", "note": "Its form leaves a lasting rearrangement of the film.", "r²SCAN": 1.1, "LAK": 1.13, "HSE06": 1.15}, {"member": "cell 5, site 174, O 96 (In2Ga2)", "r²SCAN": 1.05, "LAK": 1.08, "HSE06": 1.08}, {"member": "cell 5, site 76, O 170 (In2Ga2)", "r²SCAN": 0.55, "HSE06": 0.56}, {"member": "cell 5, site 78, O 145 (In2Ga2)", "r²SCAN": 0.54, "LAK": 0.56, "HSE06": 0.53}, {"member": "cell 5, site 89, O 111 (In4)", "note": "Its form relaxes to another structure in HSE06.", "r²SCAN": 0.2, "LAK": 0.23, "HSE06": 0.21}, {"member": "cell 6, site 129, O 80 (In3Ga)", "r²SCAN": 0.79, "LAK": 0.81, "HSE06": 0.8}, {"note": "Its form leaves a lasting rearrangement of the film.", "LAK": 0.6}, {"member": "cell 6, site 169, O 177 (In3)", "r²SCAN": 0.1, "LAK": 0.11, "HSE06": 0.11}, {"note": "Its form lies over another that a wider search found at its site. Its form relaxes to another structure in HSE06."}, {"member": "cell 7, site 149, O 148 (In3Ga)", "note": "Its form leaves a lasting rearrangement of the film.", "r²SCAN": 0.79, "LAK": 0.83, "HSE06": 0.81}, {"member": "cell 7, site 156, O 133 (In3)", "note": "Its form leaves a lasting rearrangement of the film.", "r²SCAN": -0.54, "LAK": -0.54, "HSE06": -0.55}, {"member": "cell 7, site 162, O 178 (In3)", "note": "Its form lies over another that a wider search found at its site.", "r²SCAN": -0.37, "LAK": -0.38, "HSE06": -0.36}, {"member": "cell 7, site 162, from a later search, O 178 (In3)", "note": "Its form leaves a lasting rearrangement of the film.", "r²SCAN": -0.36, "LAK": -0.38, "HSE06": -0.35}, {"member": "cell 7, site 99, O 175 (In4)", "note": "Its form leaves a lasting rearrangement of the film. Its form lies over another that a wider search found at its site.", "r²SCAN": 0.69, "LAK": 0.72, "HSE06": 0.74}, {"note": "Its form lies over another that a wider search found at its site.", "LAK": 0.6, "HSE06": 0.6}, {"member": "cell 8, site 134, O 83 (In3)", "note": "Its form leaves a lasting rearrangement of the film.", "r²SCAN": 0.31, "LAK": 0.32, "HSE06": 0.35}, {"member": "cell 8, site 176, O 141 (In2Ga)", "r²SCAN": -0.09, "LAK": -0.11, "HSE06": -0.1}, {"member": "cell 8, site 91, O 74 (In2Ga2)", "r²SCAN": 0.92, "LAK": 0.93, "HSE06": 0.95}]}, {"quantity": "the Ga 2p shift of the most changed metal within 4 Å at charge +2, with the hole, in eV", "methods_and_checks": ["Plane-wave PAW DFT in VASP 6.6.1, with the potentials In_d, Ga_d_GW, Zn, O and H, at 450 eV, in a periodic amorphous cell of about 72 metal atoms, made self-consistent at the one k-point (¼, ¼, ¼). Each run begins with a rough one in PBEsol, which in a charged cell gives a BRMIX warning, as it starts from neutral atoms. Every run is a single point at a structure that r²SCAN relaxed in our DFT code, in a cell that a learned potential had quenched. A defect's structure is a minimum from a search about one site. It needn't be the lowest there, nor its charge the stable one. The cell has one defect for about 100 O, and a uniform background cancels any charge. Its O are matched to the perfect film's by the least movement, which also names any vacant site, and a distance from the defect is from the nearest of that site and its H. r²SCAN and LAK are meta-GGAs, and HSE06 is a screened hybrid. A shift is a core electron's binding energy, as XPS sees it, less its element's mean in the perfect cell. An initial-state shift has no hole, and is that of the depth of r²SCAN's 1s level, for the metals too. A shift with the hole comes from the cost in total energy of taking an electron from one atom's O 1s, In 3d, Ga 2p or Zn 2p shell and out of the cell, while the valence electrons relax, without spin, and the atoms and the other core electrons are held. That cost less the 1s level's depth is set against its mean over eight O, or two atoms of that metal, drawn at random from the perfect cell, and the difference is added to the initial-state shift. A defect's cell is aligned with the perfect one on the levels of the half of the atoms that lie furthest from the defect. The atoms described are any hydroxyl's O, the nearest metal to any H on metal and, where electrons are trapped, the nearby metal or pair of metals whose spheres gain most s electrons in r²SCAN. Beside an H, those must also match the metals that hold the electrons in our DFT code. If that leaves no O or no metal, the most changed one is added, which is that within 4 Å whose 1s level the defect moves most, up or down. In, Ga and Zn count as bonded to O within 2.65, 2.35 and 2.5 Å, and to H within 2.45, 2.2 and 2.25, and H to O within 1.3. An initial-state shift can have the wrong sign beside a defect: in our first 450 or so defects, r²SCAN's hole added 0.4 to 1.0 eV at a hydroxyl, and took 0.3 to 1.0 eV from a metal with trapped electrons, 0.2 ± 0.1 from a hydride's metal and 0.1 ± 0.2 from an O beside a vacancy. Beside a charged defect that was alone, with no free carriers, the shifts would be roughly 0.2 eV higher for each positive charge and lower for each negative one, which can be 100% of them, and that isn't added. The few drawn atoms leave the zero of the shifts with a hole unsure by about 0.04 eV, or 8% of a shift of 0.5 eV. In five defects' cells, a cutoff of 600 eV or four k-points moved r²SCAN's shifts by at most 0.01 eV, or 2% of their mean size. Between gases, such shifts were within about 5% of those of PySCF with all electrons, though each metal had only two or three gases. No larger cell was tried, and no second code has repeated a film. Against hydroxyls' measured O 1s shifts in eight crystalline hydroxides and oxyhydroxides, r²SCAN's were 14% (0.16 eV) off on average, mostly too small, which passes our bar of 25%. LAK's and HSE06's were 12% off. In amorphous InGaZnO₄, ZnGa₂O₄ and ZnAl₂O₄, seven separations of O 1s from a metal's line, less the same in that metal's own oxide, were 92% (0.23 eV) off in r²SCAN, which misses that bar, though the sources themselves scatter by 0.1 to 0.3 eV. The shifts of metal–metal bonds in GaSe and InSe had the right sign and were 33% too small, but are too few for a test. No shift at a vacancy or a hydride was checked."], "members": [{"member": "cell 1, site 148, Ga 60 (4 O)", "note": "Its form leaves a lasting rearrangement of the film.", "LAK": 0.39}, {"member": "cell 2, site 144, Ga 65 (4 O)", "note": "Its form leaves a lasting rearrangement of the film.", "r²SCAN": -0.62}, {"member": "cell 2, site 76, Ga 56 (4 O)", "r²SCAN": 0.16, "LAK": 0.19}, {"member": "cell 3, site 144, Ga 60 (4 O)", "note": "Its form lies over another that a wider search found at its site.", "r²SCAN": 0.29, "LAK": 0.32, "HSE06": 0.3}, {"member": "cell 3, site 144, from a later search, Ga 71 (4 O)", "r²SCAN": 0.55, "LAK": 0.58, "HSE06": 0.58}, {"member": "cell 5, site 76, Ga 68 (5 O)", "r²SCAN": 0.15, "LAK": 0.16, "HSE06": 0.15}, {"member": "cell 5, site 78, Ga 67 (5 O)", "r²SCAN": 0.08, "LAK": 0.09, "HSE06": 0.08}, {"note": "Its form lies over another that a wider search found at its site. Its form relaxes to another structure in HSE06."}]}]}